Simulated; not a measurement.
{"formula": "CePdGa", "space_group": "Pnma", "property": "Bader charges", "method": {"name": "r²SCAN, with Bader's analysis of the density", "program": "our DFT code", "known_error": "In our tests on over 100 crystals, our DFT code's and VASP's mean charges of an element differed by 0.01 e in the median, and by about 0.3 e at most, in perchlorates, where our DFT code's match a calculation with all the electrons."}, "notes": ["A Bader charge is not an oxidation state: in a salt it's usually smaller, and in an alloy it also counts how the atoms share the space.", "Our own script averages the atoms' charges, and gives any maximum of the density on a bond between two like atoms of a non-metal or metalloid to those atoms.", "Electrons between the atoms, as in an electride, count as an atom's unless the density has a maximum there.", "The remaining notes are on the crystal's structure and ground state.", "r²SCAN leaves the 4f electron of trivalent Ce at the Fermi level, which can make an insulator a metal. A partly filled 4f shell has several states in r²SCAN, and a calculation can end in one that is up to 0.1 eV per atom above the lowest.", "r²SCAN can give a metal moments that are too large, or that the real one lacks, and can choose the wrong order."], "caution": "The crystal's structure or ground state is in some doubt; see the notes after the results.", "structure": {"cell": {"a": 7.137, "b": 4.573, "c": 7.702}, "sites": [["Ce", "4c", 0.0254, 0.25, 0.1995], ["Pd", "4c", 0.2847, 0.25, 0.9064], ["Ga", "4c", 0.1706, 0.25, 0.5785]], "relaxed_in": "r²SCAN", "starting_structure": "a calculated one from the Materials Project"}, "values": {"mean_charges_e": {"Ce": 1.4, "Pd": -1.17, "Ga": -0.23}, "mean_basin_volumes_Å3": {"Ce": 21.1, "Pd": 23.2, "Ga": 18.5}}, "ground_state": {"method": "r²SCAN", "program": "our DFT code", "energy_above_hull_meV_per_atom": 0, "magnetic_order": "ferromagnetic", "kind_of_order_is_decided_in_this_method": false}, "notes_on_the_results": {"notes": ["The remaining notes are on the crystal's structure and ground state.", "Learned potentials relaxed some other structures of this formula and put them higher, and DFT didn't calculate them, so one may still be lower.", "The magnetic order is undecided, since the lowest states are too close to rank with confidence."]}, "run_times": {"this_property": ["Our DFT code, r²SCAN single point with Bader charges (12 atoms, 400 k-points, spin-polarised): 2.6 min on 16 vCPUs (AMD EPYC)."]}}